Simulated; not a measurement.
{"material": "amorphous Zr₀.₆Si₀.₄O₁.₂₂N₀.₅₂ on 4H-SiC", "family": "amorphous insulators on GaN and silicon carbide", "design": {"channel": "4H-SiC", "host": "Zr", "guest": "Si", "share": 0.4, "nitrogen": 0.3}, "what": "one periodic stack of amorphous Zr₀.₆Si₀.₄O₁.₂₂N₀.₅₂ and 4H-SiC(0001), with two interfaces", "formula": "Zr24C120H24N24O56Si136", "method": "Quenched from the melt with the learned potential PET-MAD, and partly relaxed in r²SCAN with the channel's inner planes held. The barriers use this stack's line-up, HSE06 edges for the channel, and dielectric-dependent PBE0 edges for the vibrating glass. The channel is two mirrored halves, whose backs are capped with hydrogen and face each other across a gap.", "check_against_measurements": {"summary": "Barriers for holes were compared with 18 photoemission values from three groups, mostly of simple oxides on GaN. A change of insulator within one group's values was 0.63 eV off, against 1.03 eV for predicting no change, but among the metal oxides alone it was hardly better than predicting no change. Barriers for electrons failed the same check (1.6 eV off, no better than no change), and oxynitrides, the interface's own dipole and the other properties are unchecked.", "properties": {"barrier for holes": {"bar": "missed, with an error in a change of 0.63 eV, where 0.5 was allowed and predicting no change gives 1.03", "least_change_taken_as_resolved": "0.65 eV"}}, "failed": {"barrier for electrons": "an error in a change of 1.63 eV, against a bar of 0.50 and 1.60 for predicting no change"}}, "known_limit": "Against 12 measured cases on GaN and SiC, ten of this method's conduction edges were within about 0.8 eV, as often high as low. MgO's was about 3 eV too low, and that of an oxide of Al and Ti 1.5 eV too high. So a change in the barrier for electrons between insulators was no better than predicting none.", "caveats": ["By our own rule, a cell is partly crystallised if its cations' strongest Bragg peak is over half a perfect crystal's. Glassy ones have 0.15 to 0.4 of it, and some lie between.", "The hybrid's gaps of these glasses can miss those of real films by about 2 eV either way. Silica's is 9.9 eV against a measured 8.9 (Afanas'ev and Stesmans, 2000), and MgO's barriers on GaN are 2.3 eV for holes and 0.1 for electrons, against a measured 1.2 and 2.8 (Supardan and colleagues, 2019)."], "quench_ps": 13.8, "partly_crystallised": false, "strongest_bragg_peak_of_the_cations": 0.24, "barriers_ev": {"electrons": 0.32, "holes": 1.487}, "r2scan_gap_at_one_k_point_ev": 1.581, "largest_force_left_ev_angstrom": 0.074, "structure_from_learned_potential": {"lattice_angstrom": [[9.228, 5.328, 0.0], [-9.228, 5.328, 0.0], [0.0, 0.0, 45.989]], "sites_fractional": [["Si", 0.0008, 0.5011, 0.5969], ["Si", 0.1667, 0.8397, 0.5963], ["Si", 0.0013, 0.0027, 0.5965], ["Si", 0.1673, 0.3367, 0.5963], ["Si", 0.3355, 0.6674, 0.5963], ["Si", 0.3354, 0.1703, 0.5959], ["Si", 0.5019, 0.5014, 0.5947], ["Si", 0.6644, 0.8339, 0.5989], ["Si", 0.5017, 0.0036, 0.5977], ["Si", 0.6695, 0.3359, 0.5952], ["Si", 0.8373, 0.6722, 0.5937], ["Si", 0.8376, 0.1717, 0.5993], ["C", 0.1672, 0.6695, 0.5837], ["C", 0.3356, 0.003, 0.5828], ["C", 0.1681, 0.1698, 0.5829], ["C", 0.3342, 0.5008, 0.5818], ["C", 0.5009, 0.8369, 0.5831], ["C", 0.5026, 0.3355, 0.5819], ["C", 0.6682, 0.6705, 0.5823], ["C", 0.8322, 0.0021, 0.5846], ["C", 0.6696, 0.1683, 0.5835], ["C", 0.836, 0.5023, 0.5821], ["C", 0.0028, 0.8385, 0.5812], ["C", 0.0002, 0.3357, 0.5828], ["Si", 0.1667, 0.667, 0.5418], ["Si", 0.3338, 0.0002, 0.5415], ["Si", 0.1667, 0.1672, 0.5415], ["Si", 0.3332, 0.5, 0.5411], ["Si", 0.5005, 0.8343, 0.5419], ["Si", 0.5003, 0.3336, 0.541], ["Si", 0.6667, 0.668, 0.5412], ["Si", 0.8324, 0.0003, 0.5424], ["Si", 0.6674, 0.1664, 0.5419], ["Si", 0.834, 0.5, 0.541], ["Si", 0.0008, 0.8346, 0.5408], ["Si", 0.9996, 0.3335, 0.5417], ["C", 0.1667, 0.5, 0.5276], ["C", 0.3333, 0.8333, 0.5276], ["C", 0.1667, 1.0, 0.5276], ["C", 0.3333, 0.3333, 0.5276], ["C", 0.5, 0.6667, 0.5276], ["C", 0.5, 0.1667, 0.5276], ["C", 0.6667, 0.5, 0.5276], ["C", 0.8333, 0.8333, 0.5276], ["C", 0.6667, 1.0, 0.5276], ["C", 0.8333, 0.3333, 0.5276], ["C", 0.0, 0.6667, 0.5276], ["C", 0.0, 0.1667, 0.5276], ["Si", 0.1667, 0.5, 0.4864], ["Si", 0.3333, 0.8333, 0.4864], ["Si", 0.1667, 1.0, 0.4864], ["Si", 0.3333, 0.3333, 0.4864], ["Si", 0.5, 0.6667, 0.4864], ["Si", 0.5, 0.1667, 0.4864], ["Si", 0.6667, 0.5, 0.4864], ["Si", 0.8333, 0.8333, 0.4864], ["Si", 0.6667, 1.0, 0.4864], ["Si", 0.8333, 0.3333, 0.4864], ["Si", 0.0, 0.6667, 0.4864], ["Si", 0.0, 0.1667, 0.4864], ["C", 0.1667, 0.6667, 0.4727], ["C", 0.3333, 0.0, 0.4727], ["C", 0.1667, 0.1667, 0.4727], ["C", 0.3333, 0.5, 0.4727], ["C", 0.5, 0.8333, 0.4727], ["C", 0.5, 0.3333, 0.4727], ["C", 0.6667, 0.6667, 0.4727], ["C", 0.8333, 0.0, 0.4727], ["C", 0.6667, 0.1667, 0.4727], ["C", 0.8333, 0.5, 0.4727], ["C", 0.0, 0.8333, 0.4727], ["C", 0.0, 0.3333, 0.4727], ["Si", 0.1667, 0.6667, 0.4316], ["Si", 0.3333, 0.0, 0.4316], ["Si", 0.1667, 0.1667, 0.4316], ["Si", 0.3333, 0.5, 0.4316], ["Si", 0.5, 0.8333, 0.4316], ["Si", 0.5, 0.3333, 0.4316], ["Si", 0.6667, 0.6667, 0.4316], ["Si", 0.8333, 0.0, 0.4316], ["Si", 0.6667, 0.1667, 0.4316], ["Si", 0.8333, 0.5, 0.4316], ["Si", 0.0, 0.8333, 0.4316], ["Si", 0.0, 0.3333, 0.4316], ["C", 1.0, 0.5, 0.4181], ["C", 0.1667, 0.8333, 0.4181], ["C", 0.0, 0.0, 0.4181], ["C", 0.1667, 0.3333, 0.4181], ["C", 0.3333, 0.6667, 0.4181], ["C", 0.3333, 0.1667, 0.4181], ["C", 0.5, 0.5, 0.4181], ["C", 0.6667, 0.8333, 0.4181], ["C", 0.5, 1.0, 0.4181], ["C", 0.6667, 0.3333, 0.4181], ["C", 0.8333, 0.6667, 0.4181], ["C", 0.8333, 0.1667, 0.4181], ["Si", 1.0, 0.5, 0.3769], ["Si", 0.1667, 0.8333, 0.3769], ["Si", 0.0, 0.0, 0.3769], ["Si", 0.1667, 0.3333, 0.3769], ["Si", 0.3333, 0.6667, 0.3769], ["Si", 0.3333, 0.1667, 0.3769], ["Si", 0.5, 0.5, 0.3769], ["Si", 0.6667, 0.8333, 0.3769], ["Si", 0.5, 1.0, 0.3769], ["Si", 0.6667, 0.3333, 0.3769], ["Si", 0.8333, 0.6667, 0.3769], ["Si", 0.8333, 0.1667, 0.3769], ["C", 0.1667, 0.6667, 0.3632], ["C", 0.3333, 0.0, 0.3632], ["C", 0.1667, 0.1667, 0.3632], ["C", 0.3333, 0.5, 0.3632], ["C", 0.5, 0.8333, 0.3632], ["C", 0.5, 0.3333, 0.3632], ["C", 0.6667, 0.6667, 0.3632], ["C", 0.8333, 0.0, 0.3632], ["C", 0.6667, 0.1667, 0.3632], ["C", 0.8333, 0.5, 0.3632], ["C", 0.0, 0.8333, 0.3632], ["C", 0.0, 0.3333, 0.3632], ["H", 0.1667, 0.6667, 0.3399], ["H", 0.3333, 0.0, 0.3399], ["H", 0.1667, 0.1667, 0.3399], ["H", 0.3333, 0.5, 0.3399], ["H", 0.5, 0.8333, 0.3399], ["H", 0.5, 0.3333, 0.3399], ["H", 0.6667, 0.6667, 0.3399], ["H", 0.8333, 0.0, 0.3399], ["H", 0.6667, 0.1667, 0.3399], ["H", 0.8333, 0.5, 0.3399], ["H", 0.0, 0.8333, 0.3399], ["H", 0.0, 0.3333, 0.3399], ["Si", 0.0008, 0.5049, 0.9987], ["Si", 0.1658, 0.8347, 0.9993], ["Si", 0.0013, 0.0035, 0.0013], ["Si", 0.1664, 0.3356, 0.0001], ["Si", 0.3305, 0.669, 0.9998], ["Si", 0.3365, 0.1766, 0.9986], ["Si", 0.5047, 0.506, 0.0012], ["Si", 0.6668, 0.8414, 0.0], ["Si", 0.4998, 0.0025, 0.001], ["Si", 0.6683, 0.3356, 0.0021], ["Si", 0.8341, 0.6689, 0.0012], ["Si", 0.8338, 0.173, 0.9995], ["C", 0.1658, 0.6693, 0.014], ["C", 0.333, 0.006, 0.0119], ["C", 0.169, 0.1705, 0.0132], ["C", 0.3341, 0.5023, 0.0129], ["C", 0.4983, 0.8347, 0.0139], ["C", 0.5014, 0.3368, 0.0144], ["C", 0.6684, 0.6738, 0.0138], ["C", 0.8349, 0.006, 0.0139], ["C", 0.6669, 0.1691, 0.0146], ["C", 0.8343, 0.5025, 0.014], ["C", 0.001, 0.836, 0.0141], ["C", 0.0014, 0.3375, 0.0128], ["Si", 0.1663, 0.667, 0.0546], ["Si", 0.3331, 0.0012, 0.0541], ["Si", 0.1673, 0.1673, 0.0547], ["Si", 0.3332, 0.5004, 0.0546], ["Si", 0.4996, 0.8333, 0.0548], ["Si", 0.4998, 0.3333, 0.0552], ["Si", 0.667, 0.6683, 0.0549], ["Si", 0.8334, 0.0011, 0.0548], ["Si", 0.6669, 0.1669, 0.0552], ["Si", 0.834, 0.5006, 0.0549], ["Si", 0.0003, 0.8335, 0.0549], ["Si", 0.0002, 0.334, 0.0544], ["C", 0.1667, 0.5, 0.0683], ["C", 0.3333, 0.8333, 0.0683], ["C", 0.1667, 1.0, 0.0683], ["C", 0.3333, 0.3333, 0.0683], ["C", 0.5, 0.6667, 0.0683], ["C", 0.5, 0.1667, 0.0683], ["C", 0.6667, 0.5, 0.0683], ["C", 0.8333, 0.8333, 0.0683], ["C", 0.6667, 1.0, 0.0683], ["C", 0.8333, 0.3333, 0.0683], ["C", 0.0, 0.6667, 0.0683], ["C", 0.0, 0.1667, 0.0683], ["Si", 0.1667, 0.5, 0.1095], ["Si", 0.3333, 0.8333, 0.1095], ["Si", 0.1667, 1.0, 0.1095], ["Si", 0.3333, 0.3333, 0.1095], ["Si", 0.5, 0.6667, 0.1095], ["Si", 0.5, 0.1667, 0.1095], ["Si", 0.6667, 0.5, 0.1095], ["Si", 0.8333, 0.8333, 0.1095], ["Si", 0.6667, 1.0, 0.1095], ["Si", 0.8333, 0.3333, 0.1095], ["Si", 0.0, 0.6667, 0.1095], ["Si", 0.0, 0.1667, 0.1095], ["C", 0.1667, 0.6667, 0.1232], ["C", 0.3333, 0.0, 0.1232], ["C", 0.1667, 0.1667, 0.1232], ["C", 0.3333, 0.5, 0.1232], ["C", 0.5, 0.8333, 0.1232], ["C", 0.5, 0.3333, 0.1232], ["C", 0.6667, 0.6667, 0.1232], ["C", 0.8333, 0.0, 0.1232], ["C", 0.6667, 0.1667, 0.1232], ["C", 0.8333, 0.5, 0.1232], ["C", 0.0, 0.8333, 0.1232], ["C", 0.0, 0.3333, 0.1232], ["Si", 0.1667, 0.6667, 0.1643], ["Si", 0.3333, 0.0, 0.1643], ["Si", 0.1667, 0.1667, 0.1643], ["Si", 0.3333, 0.5, 0.1643], ["Si", 0.5, 0.8333, 0.1643], ["Si", 0.5, 0.3333, 0.1643], ["Si", 0.6667, 0.6667, 0.1643], ["Si", 0.8333, 0.0, 0.1643], ["Si", 0.6667, 0.1667, 0.1643], ["Si", 0.8333, 0.5, 0.1643], ["Si", 0.0, 0.8333, 0.1643], ["Si", 0.0, 0.3333, 0.1643], ["C", 1.0, 0.5, 0.1778], ["C", 0.1667, 0.8333, 0.1778], ["C", 0.0, 0.0, 0.1778], ["C", 0.1667, 0.3333, 0.1778], ["C", 0.3333, 0.6667, 0.1778], ["C", 0.3333, 0.1667, 0.1778], ["C", 0.5, 0.5, 0.1778], ["C", 0.6667, 0.8333, 0.1778], ["C", 0.5, 1.0, 0.1778], ["C", 0.6667, 0.3333, 0.1778], ["C", 0.8333, 0.6667, 0.1778], ["C", 0.8333, 0.1667, 0.1778], ["Si", 1.0, 0.5, 0.219], ["Si", 0.1667, 0.8333, 0.219], ["Si", 0.0, 0.0, 0.219], ["Si", 0.1667, 0.3333, 0.219], ["Si", 0.3333, 0.6667, 0.219], ["Si", 0.3333, 0.1667, 0.219], ["Si", 0.5, 0.5, 0.219], ["Si", 0.6667, 0.8333, 0.219], ["Si", 0.5, 1.0, 0.219], ["Si", 0.6667, 0.3333, 0.219], ["Si", 0.8333, 0.6667, 0.219], ["Si", 0.8333, 0.1667, 0.219], ["C", 0.1667, 0.6667, 0.2327], ["C", 0.3333, 0.0, 0.2327], ["C", 0.1667, 0.1667, 0.2327], ["C", 0.3333, 0.5, 0.2327], ["C", 0.5, 0.8333, 0.2327], ["C", 0.5, 0.3333, 0.2327], ["C", 0.6667, 0.6667, 0.2327], ["C", 0.8333, 0.0, 0.2327], ["C", 0.6667, 0.1667, 0.2327], ["C", 0.8333, 0.5, 0.2327], ["C", 0.0, 0.8333, 0.2327], ["C", 0.0, 0.3333, 0.2327], ["H", 0.1667, 0.6667, 0.256], ["H", 0.3333, 0.0, 0.256], ["H", 0.1667, 0.1667, 0.256], ["H", 0.3333, 0.5, 0.256], ["H", 0.5, 0.8333, 0.256], ["H", 0.5, 0.3333, 0.256], ["H", 0.6667, 0.6667, 0.256], ["H", 0.8333, 0.0, 0.256], ["H", 0.6667, 0.1667, 0.256], ["H", 0.8333, 0.5, 0.256], ["H", 0.0, 0.8333, 0.256], ["H", 0.0, 0.3333, 0.256], ["O", 0.4484, 0.0264, 0.872], ["Zr", 0.491, 0.1902, 0.6604], ["Zr", 0.8037, 0.0442, 0.8848], ["Zr", 0.4629, 0.4679, 0.7664], ["Zr", 0.2051, 0.7087, 0.6583], ["O", 0.5082, 0.0182, 0.6341], ["O", 0.8542, 0.385, 0.6898], ["N", 0.2968, 0.164, 0.853], ["O", 0.039, 0.8012, 0.8345], ["O", 0.5165, 0.9049, 0.7723], ["O", 0.1566, 0.3401, 0.6318], ["Zr", 0.6219, 0.5606, 0.7051], ["O", 0.3405, 0.6589, 0.844], ["O", 0.17, 0.4837, 0.805], ["Zr", 0.2071, 0.1629, 0.7116], ["Si", 0.3026, 0.3189, 0.8664], ["Si", 0.0329, 0.6582, 0.8184], ["O", 0.6944, 0.9098, 0.7043], ["O", 0.3428, 0.1199, 0.692], ["Zr", 0.5189, 0.1088, 0.7731], ["O", 0.5012, 0.5091, 0.6306], ["N", 0.6155, 0.2993, 0.8502], ["O", 0.6594, 0.3383, 0.9656], ["N", 0.2387, 0.3065, 0.9071], ["N", 0.502, 0.6432, 0.7973], ["Si", 0.757, 0.2278, 0.7059], ["N", 0.14, 0.5325, 0.6886], ["O", 0.3163, 0.6648, 0.9646], ["N", 0.6471, 0.0374, 0.9135], ["O", 0.7748, 0.6882, 0.6785], ["N", 0.023, 0.7231, 0.897], ["Zr", 0.8008, 0.3365, 0.8333], ["N", 0.4802, 0.6256, 0.6832], ["Zr", 0.6622, 0.8389, 0.77], ["N", 0.164, 0.3649, 0.86], ["N", 0.6367, 0.8112, 0.6365], ["O", 0.6093, 0.3958, 0.6804], ["O", 0.9706, 0.4551, 0.7518], ["O", 0.003, 0.9947, 0.6317], ["O", 0.6235, 0.6498, 0.7474], ["Si", 0.6596, 0.0167, 0.9498], ["O", 0.5219, 0.5, 0.9657], ["Zr", 0.5701, 0.9117, 0.6691], ["Si", 0.497, 0.9292, 0.8911], ["Si", 0.4887, 0.6412, 0.6459], ["N", 0.8597, 0.0017, 0.7518], ["O", 0.8138, 0.1518, 0.8452], ["N", 0.8103, 0.1729, 0.9623], ["O", 0.2517, 0.725, 0.7435], ["Zr", 0.6442, 0.469, 0.8775], ["N", 0.6792, 0.8688, 0.962], ["O", 0.1588, 0.2021, 0.754], ["Zr", 0.1931, 0.6961, 0.9361], ["Zr", 0.0156, 0.5967, 0.7171], ["O", 0.4321, 0.0737, 0.8168], ["O", 0.3515, 0.1784, 0.6312], ["O", 0.0477, 0.992, 0.7924], ["Si", 0.862, 0.0144, 0.7141], ["O", 0.3091, 0.5227, 0.7531], ["O", 0.721, 0.2435, 0.7958], ["O", 0.8721, 0.5357, 0.8062], ["O", 0.373, 0.8394, 0.6831], ["Si", 0.2516, 0.274, 0.9421], ["Zr", 0.9498, 0.8295, 0.8716], ["Si", 0.1911, 0.8244, 0.7582], ["Zr", 0.5411, 0.6797, 0.8419], ["O", 0.164, 0.8254, 0.964], ["N", 0.3435, 0.6582, 0.6336], ["O", 0.9496, 0.2318, 0.9052], ["O", 0.1658, 0.324, 0.9635], ["O", 0.8511, 0.6764, 0.6291], ["N", 0.3004, 0.0044, 0.7656], ["O", 0.854, 0.1886, 0.6352], ["Zr", 0.3143, 0.6612, 0.7828], ["O", 0.4164, 0.3961, 0.724], ["O", 0.6256, 0.123, 0.6845], ["N", 0.0996, 0.5068, 0.9061], ["N", 0.047, 0.5513, 0.8469], ["O", 0.7459, 0.6887, 0.8627], ["O", 0.8311, 0.6747, 0.9656], ["Zr", 0.0251, 0.333, 0.6624], ["O", 0.8833, 0.1795, 0.7048], ["O", 0.5906, 0.8715, 0.8704], ["N", 0.4615, 0.4765, 0.8601], ["N", 0.5745, 0.399, 0.9155], ["Si", 0.1153, 0.3608, 0.8957], ["N", 0.3563, 0.2206, 0.9598], ["Zr", 0.9707, 0.8543, 0.6635], ["O", 0.9704, 0.1719, 0.7995], ["Si", 0.0133, 0.0973, 0.7719], ["O", 0.7857, 0.533, 0.7295], ["O", 0.1601, 0.8437, 0.6322], ["O", 0.8393, 0.4322, 0.8864], ["Si", 0.5349, 0.3667, 0.9497], ["O", 0.6839, 0.2203, 0.738], ["Si", 0.45, 0.1483, 0.8497], ["Zr", 0.2089, 0.9796, 0.8087], ["O", 0.5137, 0.0005, 0.9656], ["N", 0.0003, 0.9999, 0.699], ["O", 0.1791, 0.3095, 0.69], ["Si", 0.0087, 0.5677, 0.8838], ["O", 0.997, 0.4991, 0.634], ["N", 0.1731, 0.7607, 0.7954], ["O", 0.0431, 0.7746, 0.7416], ["O", 0.3618, 0.811, 0.9091], ["Si", 0.186, 0.5099, 0.8395], ["Zr", 0.8678, 0.3522, 0.9341], ["Zr", 0.8132, 0.5191, 0.6589], ["O", 0.674, 0.3421, 0.6312], ["Si", 0.871, 0.0597, 0.8243], ["O", 0.9356, 0.0105, 0.8517], ["Zr", 0.7864, 0.4225, 0.7641], ["Zr", 0.298, 0.5126, 0.7077], ["N", 0.0128, 0.6925, 0.6784], ["Zr", 0.8399, 0.8392, 0.9449], ["O", 0.0023, 0.0004, 0.9654], ["O", 0.5444, 0.3324, 0.774], ["O", 0.7377, 0.9072, 0.812], ["O", 0.8735, 0.9164, 0.9041], ["N", 0.9937, 0.5021, 0.9616]]}, "structure_after_r2scan": {"lattice_angstrom": [[9.228, 5.328, 0.0], [-9.228, 5.328, 0.0], [0.0, 0.0, 45.989]], "sites_fractional": [["Si", 0.9978, 0.4957, 0.5963], ["Si", 0.1636, 0.8345, 0.596], ["Si", 0.998, 0.9971, 0.5962], ["Si", 0.1652, 0.332, 0.5958], ["Si", 0.3326, 0.6628, 0.5958], ["Si", 0.3331, 0.166, 0.5953], ["Si", 0.4989, 0.4966, 0.594], ["Si", 0.6607, 0.8276, 0.5986], ["Si", 0.4992, 0.9988, 0.5968], ["Si", 0.666, 0.3303, 0.5943], ["Si", 0.8337, 0.6662, 0.5931], ["Si", 0.8355, 0.1667, 0.5986], ["C", 0.1647, 0.6654, 0.5835], ["C", 0.3327, 0.9985, 0.5826], ["C", 0.1654, 0.1652, 0.5828], ["C", 0.3318, 0.4968, 0.5814], ["C", 0.4985, 0.8325, 0.5828], ["C", 0.4999, 0.3315, 0.5814], ["C", 0.6656, 0.6658, 0.5819], ["C", 0.8296, 0.9972, 0.5844], ["C", 0.6674, 0.1638, 0.583], ["C", 0.8333, 0.4975, 0.5817], ["C", 0.9998, 0.8334, 0.5811], ["C", 0.9986, 0.3315, 0.5824], ["Si", 0.1663, 0.6664, 0.5417], ["Si", 0.3332, 0.9994, 0.5414], ["Si", 0.1663, 0.1664, 0.5415], ["Si", 0.3327, 0.4992, 0.5409], ["Si", 0.5001, 0.8336, 0.5417], ["Si", 0.4998, 0.333, 0.5408], ["Si", 0.6664, 0.6673, 0.5411], ["Si", 0.8318, 0.9992, 0.5423], ["Si", 0.6671, 0.1655, 0.5416], ["Si", 0.8336, 0.4992, 0.5408], ["Si", 0.0004, 0.8338, 0.5407], ["Si", 0.9993, 0.3328, 0.5415], ["C", 0.1667, 0.5, 0.5276], ["C", 0.3333, 0.8333, 0.5276], ["C", 0.1667, 1.0, 0.5276], ["C", 0.3333, 0.3333, 0.5276], ["C", 0.5, 0.6667, 0.5276], ["C", 0.5, 0.1667, 0.5276], ["C", 0.6667, 0.5, 0.5276], ["C", 0.8333, 0.8333, 0.5276], ["C", 0.6667, 1.0, 0.5276], ["C", 0.8333, 0.3333, 0.5276], ["C", 0.0, 0.6667, 0.5276], ["C", 0.0, 0.1667, 0.5276], ["Si", 0.1667, 0.5, 0.4864], ["Si", 0.3333, 0.8333, 0.4864], ["Si", 0.1667, 1.0, 0.4864], ["Si", 0.3333, 0.3333, 0.4864], ["Si", 0.5, 0.6667, 0.4864], ["Si", 0.5, 0.1667, 0.4864], ["Si", 0.6667, 0.5, 0.4864], ["Si", 0.8333, 0.8333, 0.4864], ["Si", 0.6667, 1.0, 0.4864], ["Si", 0.8333, 0.3333, 0.4864], ["Si", 0.0, 0.6667, 0.4864], ["Si", 0.0, 0.1667, 0.4864], ["C", 0.1667, 0.6667, 0.4727], ["C", 0.3333, 0.0, 0.4727], ["C", 0.1667, 0.1667, 0.4727], ["C", 0.3333, 0.5, 0.4727], ["C", 0.5, 0.8333, 0.4727], ["C", 0.5, 0.3333, 0.4727], ["C", 0.6667, 0.6667, 0.4727], ["C", 0.8333, 0.0, 0.4727], ["C", 0.6667, 0.1667, 0.4727], ["C", 0.8333, 0.5, 0.4727], ["C", 0.0, 0.8333, 0.4727], ["C", 0.0, 0.3333, 0.4727], ["Si", 0.1667, 0.6667, 0.4316], ["Si", 0.3333, 0.0, 0.4316], ["Si", 0.1667, 0.1667, 0.4316], ["Si", 0.3333, 0.5, 0.4316], ["Si", 0.5, 0.8333, 0.4316], ["Si", 0.5, 0.3333, 0.4316], ["Si", 0.6667, 0.6667, 0.4316], ["Si", 0.8333, 0.0, 0.4316], ["Si", 0.6667, 0.1667, 0.4316], ["Si", 0.8333, 0.5, 0.4316], ["Si", 0.0, 0.8333, 0.4316], ["Si", 0.0, 0.3333, 0.4316], ["C", 1.0, 0.5, 0.4181], ["C", 0.1667, 0.8333, 0.4181], ["C", 0.0, 0.0, 0.4181], ["C", 0.1667, 0.3333, 0.4181], ["C", 0.3333, 0.6667, 0.4181], ["C", 0.3333, 0.1667, 0.4181], ["C", 0.5, 0.5, 0.4181], ["C", 0.6667, 0.8333, 0.4181], ["C", 0.5, 1.0, 0.4181], ["C", 0.6667, 0.3333, 0.4181], ["C", 0.8333, 0.6667, 0.4181], ["C", 0.8333, 0.1667, 0.4181], ["Si", 1.0, 0.5, 0.3769], ["Si", 0.1667, 0.8333, 0.3769], ["Si", 0.0, 0.0, 0.3769], ["Si", 0.1667, 0.3333, 0.3769], ["Si", 0.3333, 0.6667, 0.3769], ["Si", 0.3333, 0.1667, 0.3769], ["Si", 0.5, 0.5, 0.3769], ["Si", 0.6667, 0.8333, 0.3769], ["Si", 0.5, 1.0, 0.3769], ["Si", 0.6667, 0.3333, 0.3769], ["Si", 0.8333, 0.6667, 0.3769], ["Si", 0.8333, 0.1667, 0.3769], ["C", 0.1667, 0.6667, 0.3632], ["C", 0.3333, 0.0, 0.3632], ["C", 0.1667, 0.1667, 0.3632], ["C", 0.3333, 0.5, 0.3632], ["C", 0.5, 0.8333, 0.3632], ["C", 0.5, 0.3333, 0.3632], ["C", 0.6667, 0.6667, 0.3632], ["C", 0.8333, 0.0, 0.3632], ["C", 0.6667, 0.1667, 0.3632], ["C", 0.8333, 0.5, 0.3632], ["C", 0.0, 0.8333, 0.3632], ["C", 0.0, 0.3333, 0.3632], ["H", 0.1667, 0.6667, 0.3399], ["H", 0.3333, 0.0, 0.3399], ["H", 0.1667, 0.1667, 0.3399], ["H", 0.3333, 0.5, 0.3399], ["H", 0.5, 0.8333, 0.3399], ["H", 0.5, 0.3333, 0.3399], ["H", 0.6667, 0.6667, 0.3399], ["H", 0.8333, 0.0, 0.3399], ["H", 0.6667, 0.1667, 0.3399], ["H", 0.8333, 0.5, 0.3399], ["H", 0.0, 0.8333, 0.3399], ["H", 0.0, 0.3333, 0.3399], ["Si", 0.9983, 0.5007, 0.9986], ["Si", 0.1667, 0.8312, 0.9983], ["Si", 0.01, 0.0106, 0.0013], ["Si", 0.1666, 0.3351, 0.0003], ["Si", 0.3309, 0.6659, 0.9996], ["Si", 0.3363, 0.171, 0.9999], ["Si", 0.5025, 0.5, 0.0002], ["Si", 0.6679, 0.8366, 0.9998], ["Si", 0.5, 0.9989, 0.0006], ["Si", 0.6657, 0.3325, 0.002], ["Si", 0.8323, 0.6658, 0.0005], ["Si", 0.8316, 0.1698, 0.9989], ["C", 0.1652, 0.6666, 0.0136], ["C", 0.3328, 0.0007, 0.0121], ["C", 0.1715, 0.1716, 0.0145], ["C", 0.3347, 0.5006, 0.0129], ["C", 0.4996, 0.8322, 0.0137], ["C", 0.5008, 0.3339, 0.0148], ["C", 0.6669, 0.669, 0.0133], ["C", 0.8378, 0.0043, 0.013], ["C", 0.666, 0.1665, 0.0144], ["C", 0.8329, 0.5007, 0.0137], ["C", 0.0015, 0.8367, 0.0125], ["C", 0.9996, 0.3345, 0.0128], ["Si", 0.1661, 0.6665, 0.0544], ["Si", 0.3332, 0.9999, 0.0542], ["Si", 0.1675, 0.1674, 0.0553], ["Si", 0.3335, 0.5001, 0.0544], ["Si", 0.4997, 0.8326, 0.0547], ["Si", 0.4998, 0.333, 0.0553], ["Si", 0.6663, 0.6671, 0.0546], ["Si", 0.8344, 0.0011, 0.0546], ["Si", 0.6666, 0.1665, 0.055], ["Si", 0.8335, 0.5002, 0.0548], ["Si", 0.0003, 0.8339, 0.0544], ["Si", 0.9996, 0.3335, 0.0543], ["C", 0.1667, 0.5, 0.0683], ["C", 0.3333, 0.8333, 0.0683], ["C", 0.1667, 1.0, 0.0683], ["C", 0.3333, 0.3333, 0.0683], ["C", 0.5, 0.6667, 0.0683], ["C", 0.5, 0.1667, 0.0683], ["C", 0.6667, 0.5, 0.0683], ["C", 0.8333, 0.8333, 0.0683], ["C", 0.6667, 1.0, 0.0683], ["C", 0.8333, 0.3333, 0.0683], ["C", 0.0, 0.6667, 0.0683], ["C", 0.0, 0.1667, 0.0683], ["Si", 0.1667, 0.5, 0.1095], ["Si", 0.3333, 0.8333, 0.1095], ["Si", 0.1667, 1.0, 0.1095], ["Si", 0.3333, 0.3333, 0.1095], ["Si", 0.5, 0.6667, 0.1095], ["Si", 0.5, 0.1667, 0.1095], ["Si", 0.6667, 0.5, 0.1095], ["Si", 0.8333, 0.8333, 0.1095], ["Si", 0.6667, 1.0, 0.1095], ["Si", 0.8333, 0.3333, 0.1095], ["Si", 0.0, 0.6667, 0.1095], ["Si", 0.0, 0.1667, 0.1095], ["C", 0.1667, 0.6667, 0.1232], ["C", 0.3333, 0.0, 0.1232], ["C", 0.1667, 0.1667, 0.1232], ["C", 0.3333, 0.5, 0.1232], ["C", 0.5, 0.8333, 0.1232], ["C", 0.5, 0.3333, 0.1232], ["C", 0.6667, 0.6667, 0.1232], ["C", 0.8333, 0.0, 0.1232], ["C", 0.6667, 0.1667, 0.1232], ["C", 0.8333, 0.5, 0.1232], ["C", 0.0, 0.8333, 0.1232], ["C", 0.0, 0.3333, 0.1232], ["Si", 0.1667, 0.6667, 0.1643], ["Si", 0.3333, 0.0, 0.1643], ["Si", 0.1667, 0.1667, 0.1643], ["Si", 0.3333, 0.5, 0.1643], ["Si", 0.5, 0.8333, 0.1643], ["Si", 0.5, 0.3333, 0.1643], ["Si", 0.6667, 0.6667, 0.1643], ["Si", 0.8333, 0.0, 0.1643], ["Si", 0.6667, 0.1667, 0.1643], ["Si", 0.8333, 0.5, 0.1643], ["Si", 0.0, 0.8333, 0.1643], ["Si", 0.0, 0.3333, 0.1643], ["C", 1.0, 0.5, 0.1778], ["C", 0.1667, 0.8333, 0.1778], ["C", 0.0, 0.0, 0.1778], ["C", 0.1667, 0.3333, 0.1778], ["C", 0.3333, 0.6667, 0.1778], ["C", 0.3333, 0.1667, 0.1778], ["C", 0.5, 0.5, 0.1778], ["C", 0.6667, 0.8333, 0.1778], ["C", 0.5, 1.0, 0.1778], ["C", 0.6667, 0.3333, 0.1778], ["C", 0.8333, 0.6667, 0.1778], ["C", 0.8333, 0.1667, 0.1778], ["Si", 1.0, 0.5, 0.219], ["Si", 0.1667, 0.8333, 0.219], ["Si", 0.0, 0.0, 0.219], ["Si", 0.1667, 0.3333, 0.219], ["Si", 0.3333, 0.6667, 0.219], ["Si", 0.3333, 0.1667, 0.219], ["Si", 0.5, 0.5, 0.219], ["Si", 0.6667, 0.8333, 0.219], ["Si", 0.5, 1.0, 0.219], ["Si", 0.6667, 0.3333, 0.219], ["Si", 0.8333, 0.6667, 0.219], ["Si", 0.8333, 0.1667, 0.219], ["C", 0.1667, 0.6667, 0.2327], ["C", 0.3333, 0.0, 0.2327], ["C", 0.1667, 0.1667, 0.2327], ["C", 0.3333, 0.5, 0.2327], ["C", 0.5, 0.8333, 0.2327], ["C", 0.5, 0.3333, 0.2327], ["C", 0.6667, 0.6667, 0.2327], ["C", 0.8333, 0.0, 0.2327], ["C", 0.6667, 0.1667, 0.2327], ["C", 0.8333, 0.5, 0.2327], ["C", 0.0, 0.8333, 0.2327], ["C", 0.0, 0.3333, 0.2327], ["H", 0.1667, 0.6667, 0.256], ["H", 0.3333, 0.0, 0.256], ["H", 0.1667, 0.1667, 0.256], ["H", 0.3333, 0.5, 0.256], ["H", 0.5, 0.8333, 0.256], ["H", 0.5, 0.3333, 0.256], ["H", 0.6667, 0.6667, 0.256], ["H", 0.8333, 0.0, 0.256], ["H", 0.6667, 0.1667, 0.256], ["H", 0.8333, 0.5, 0.256], ["H", 0.0, 0.8333, 0.256], ["H", 0.0, 0.3333, 0.256], ["O", 0.4411, 0.9911, 0.871], ["Zr", 0.4854, 0.176, 0.6593], ["Zr", 0.7912, 0.0116, 0.8837], ["Zr", 0.4588, 0.4334, 0.7652], ["Zr", 0.198, 0.6968, 0.658], ["O", 0.5031, 0.0089, 0.6332], ["O", 0.8458, 0.3636, 0.6885], ["N", 0.2885, 0.1336, 0.8567], ["O", 0.0324, 0.7628, 0.8347], ["O", 0.5408, 0.9032, 0.7713], ["O", 0.1552, 0.3335, 0.6314], ["Zr", 0.6094, 0.5447, 0.7035], ["O", 0.3226, 0.611, 0.8404], ["O", 0.1306, 0.4203, 0.8077], ["Zr", 0.2004, 0.1481, 0.7095], ["Si", 0.2871, 0.28, 0.8716], ["Si", 0.0258, 0.6198, 0.8192], ["O", 0.6883, 0.8918, 0.7024], ["O", 0.3324, 0.1005, 0.6898], ["Zr", 0.5198, 0.0823, 0.7736], ["O", 0.4957, 0.5009, 0.6299], ["N", 0.6071, 0.2681, 0.8508], ["O", 0.6505, 0.3278, 0.9658], ["N", 0.204, 0.2511, 0.911], ["N", 0.4934, 0.6011, 0.7979], ["Si", 0.7512, 0.2075, 0.7055], ["N", 0.1361, 0.5212, 0.6884], ["O", 0.3165, 0.659, 0.9645], ["N", 0.6335, 0.0006, 0.9128], ["O", 0.7667, 0.6716, 0.6778], ["N", 0.0207, 0.6957, 0.8973], ["Zr", 0.7916, 0.3032, 0.8338], ["N", 0.4651, 0.606, 0.6829], ["Zr", 0.6573, 0.8102, 0.7702], ["N", 0.1502, 0.3273, 0.8636], ["N", 0.6278, 0.7997, 0.636], ["O", 0.6039, 0.3809, 0.6795], ["O", 0.9646, 0.4303, 0.7499], ["O", 0.9962, 0.9844, 0.6313], ["O", 0.6017, 0.6262, 0.7452], ["Si", 0.6557, 0.0026, 0.9492], ["O", 0.517, 0.4855, 0.9649], ["Zr", 0.5624, 0.8988, 0.6686], ["Si", 0.4849, 0.8929, 0.8908], ["Si", 0.4791, 0.6292, 0.6458], ["N", 0.8536, 0.9636, 0.7505], ["O", 0.8062, 0.1156, 0.8436], ["N", 0.8044, 0.1628, 0.9615], ["O", 0.2785, 0.684, 0.7465], ["Zr", 0.6301, 0.4329, 0.879], ["N", 0.6882, 0.864, 0.9619], ["O", 0.1522, 0.1524, 0.7528], ["Zr", 0.1823, 0.6748, 0.9366], ["Zr", 0.9969, 0.5671, 0.715], ["O", 0.4221, 0.0522, 0.8172], ["O", 0.3495, 0.1729, 0.6305], ["O", 0.0393, 0.9393, 0.7903], ["Si", 0.8545, 0.9922, 0.7134], ["O", 0.2797, 0.4522, 0.7571], ["O", 0.7204, 0.2177, 0.796], ["O", 0.8651, 0.5026, 0.8067], ["O", 0.3648, 0.8276, 0.6827], ["Si", 0.1967, 0.2038, 0.9469], ["Zr", 0.9421, 0.7951, 0.8714], ["Si", 0.2068, 0.7794, 0.7583], ["Zr", 0.5279, 0.6384, 0.8429], ["O", 0.1608, 0.8182, 0.9629], ["N", 0.3364, 0.6492, 0.6331], ["O", 0.9228, 0.198, 0.9054], ["O", 0.1606, 0.3153, 0.9646], ["O", 0.8431, 0.6652, 0.6285], ["N", 0.3027, 0.9577, 0.7668], ["O", 0.8523, 0.1809, 0.6344], ["Zr", 0.2914, 0.5903, 0.7871], ["O", 0.4095, 0.3748, 0.7223], ["O", 0.6207, 0.108, 0.6836], ["N", 0.0843, 0.4724, 0.9081], ["N", 0.0344, 0.5144, 0.8485], ["O", 0.7381, 0.6507, 0.8626], ["O", 0.8313, 0.6746, 0.9646], ["Zr", 0.0222, 0.3195, 0.6619], ["O", 0.8763, 0.1591, 0.7052], ["O", 0.5765, 0.8341, 0.8698], ["N", 0.4456, 0.4422, 0.8635], ["N", 0.5513, 0.3485, 0.9156], ["Si", 0.0952, 0.3211, 0.899], ["N", 0.3425, 0.2002, 0.9619], ["Zr", 0.9644, 0.8393, 0.662], ["O", 0.9693, 0.1255, 0.7988], ["Si", 0.0075, 0.049, 0.7709], ["O", 0.7759, 0.5118, 0.7306], ["O", 0.1541, 0.834, 0.632], ["O", 0.8282, 0.4081, 0.8886], ["Si", 0.5133, 0.3417, 0.95], ["O", 0.6799, 0.1997, 0.7375], ["Si", 0.4383, 0.1182, 0.8511], ["Zr", 0.2036, 0.9328, 0.807], ["O", 0.5123, 0.9907, 0.9652], ["N", 0.9934, 0.9852, 0.6966], ["O", 0.1709, 0.3019, 0.691], ["Si", 0.0002, 0.5366, 0.8852], ["O", 0.9919, 0.4895, 0.6332], ["N", 0.1638, 0.711, 0.7952], ["O", 0.0701, 0.7466, 0.7391], ["O", 0.3451, 0.7721, 0.9073], ["Si", 0.1645, 0.4615, 0.8416], ["Zr", 0.8532, 0.3411, 0.935], ["Zr", 0.8042, 0.504, 0.6577], ["O", 0.6674, 0.3312, 0.6301], ["Si", 0.866, 0.0217, 0.8239], ["O", 0.9289, 0.976, 0.8521], ["Zr", 0.7821, 0.3965, 0.764], ["Zr", 0.2886, 0.5039, 0.7106], ["N", 0.0008, 0.6719, 0.6771], ["Zr", 0.8576, 0.8482, 0.946], ["O", 0.0415, 0.0354, 0.9623], ["O", 0.5412, 0.302, 0.7729], ["O", 0.7334, 0.869, 0.8122], ["O", 0.8626, 0.8834, 0.9042], ["N", 0.9871, 0.494, 0.9615]]}, "definitions": "The barrier for holes is the channel's valence edge less the insulator's, and that for electrons is the insulator's conduction edge less the channel's. By our own rule, the glass's valence edge passes over one filled level for every 20 anions, which in oxides usually puts it 0.2 to 0.7 eV under the highest, and with nitrogen can put it further. Its conduction edge passes over up to as many empty levels that are spread over fewer than ten atoms.", "run_times": ["r²SCAN and HSE06 on the channel's crystal (8 atoms): 8 s on 16 vCPUs (Intel Xeon).", "melt, quench and vibrations of the glass with PET-MAD, 6 runs (110 atoms): 3,071 to 3,466 s each on 4 vCPUs (AMD EPYC).", "r²SCAN relaxation of the glass in the DFT code, 6 runs (110 atoms): 198 to 617 s each on 16 vCPUs (AMD EPYC, Intel Xeon).", "levels of the glass in the DFT code, once with HSE06 and twice with dielectric-dependent PBE0, 6 runs (110 atoms): 205 to 353 s each on 16 vCPUs (AMD EPYC, Intel Xeon).", "melt and quench of the insulator on the channel with PET-MAD, 10 runs (288 atoms): 1,504 to 2,338 s each on 16 vCPUs (AMD EPYC).", "r²SCAN relaxation of the stack in the DFT code, 10 runs (384 atoms): 191 to 587 s each on 16 vCPUs (AMD EPYC)."]}